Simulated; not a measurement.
{"formula": "Ca3Th2ZrP6", "space_group": "C2/m", "property": "band gap", "method": {"name": "HSE06, without phonons or spin–orbit coupling, but for the values that name the coupling", "program": "dft", "known_error": "In our tests on 27 semiconductors to which it gave under 1 eV, HSE06 missed the measured gap by 0.2 eV on average."}, "notes": ["The change that spin–orbit coupling makes to the gap is from HSE06 made self-consistent with it.", "In our tests on 16 gaps under 4 eV, HSE06 with the coupling was 0.2 eV narrower than measured on average, and it can be 1 eV narrower in an ionic crystal.", "Coordinates of k are in the reciprocal axes of the conventional cell."], "structure": {"cell": {"a": 7.09, "b": 12.283, "c": 7.102, "beta": 109.5}, "sites": [["Ca", "2a", 0, 0, 0], ["Ca", "4g", 0, 0.3321, 0], ["Th", "4h", 0, 0.1665, 0.5], ["Zr", "2d", 0, 0.5, 0.5], ["P", "4i", 0.2605, 0, 0.7324], ["P", "8j", 0.2367, 0.3411, 0.7336]], "relaxed_in": "r²SCAN", "starting_structure": "a calculated one from the Alexandria database"}, "values": {"band_gap_eV": 0.45, "gap_type": "indirect", "valence_top_at": "Γ", "conduction_bottom_at": "zone-boundary point k = (0, 1, 0)", "least_direct_gap_eV": 1.08, "least_direct_gap_at": "zone-boundary point k = (0.5, 0.5, −0.5)", "band_gap_with_spin_orbit_eV": 0.39, "least_direct_gap_with_spin_orbit_eV": 0.97}, "ground_state": {"method": "r²SCAN", "program": "dft", "energy_above_hull_meV_per_atom": 25, "band_gap_eV": 0.31, "band_gap_with_spin_orbit_eV": 0.26, "magnetic_order": "none"}, "run_times": {"this_property": ["HSE06 single point with band energies, 2 runs (12 atoms): 15 s (18 k-points, bands at 2 k-points) and 36 s (4×4×4 k-mesh, bands at 3 k-points) on 16 vCPUs (Intel Xeon).", "HSE06+SOC single point with band energies (12 atoms, 18 k-points, bands at 2 k-points): 2.1 min on 16 vCPUs (Intel Xeon).", "Together these used 47 vCPU-minutes."]}}